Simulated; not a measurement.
{"formula": "NaCuCl3", "space_group": "P-1", "property": "relaxed structure and formation energy", "method": {"name": "r²SCAN+U+rVV10 (U = 3 eV on Cu)", "program": "dft", "known_error": "On oxides, oxysalts and halides of mono- and divalent Cu in our tests, each left out of the fit of its elements' energies, it missed measured formation enthalpies by 0.02 eV per atom on average. Its competing phases and elements may have used any of our builds. Put on one zero, their energies agreed within 0.13 meV per atom in nine of ten, but about one magnetic run in fifty ended in another state."}, "notes": ["The hull is built from a list of measured and predicted phases of these elements, in the same method. Most of those were relaxed by a learned potential and then loosely by DFT, which in a few left the potential's cell as it was.", "The energies of the metals with a U, and of O₂, F₂ and Cl₂, each have a shift that is fitted to measured formation enthalpies.", "A label such as Cl1 counts that element's sites, in the structure's order.", "The formation energy is relative to bcc Na, Cu's fitted energy and Cl₂'s fitted energy.", "Its gap is called direct or indirect in the zone of the magnetic cell, which is twice as large as the crystal's primitive cell and folds its bands.", "In our tests on five chlorides and bromides, the gap in r²SCAN with a U was up to 1.5 eV too narrow.", "r²SCAN+U+rVV10 can choose the wrong magnetic order, or give one to a crystal that really has none."], "caution": "Some of these results are doubtful; see the notes after them.", "structure": {"cell": {"a": 3.889, "b": 6.847, "c": 8.965, "alpha": 101.86, "beta": 103.41, "gamma": 97.37}, "sites": [["Na", "2i", 0.2658, 0.2834, 0.0569], ["Cu", "2i", 0.0846, 0.8611, 0.3407], ["Cl", "2i", 0.1017, 0.4676, 0.7972], ["Cl", "2i", 0.228, 0.1936, 0.4792], ["Cl", "2i", 0.3724, 0.9386, 0.1574]], "relaxed_in": "r²SCAN+U+rVV10 (U = 3 eV on Cu)", "before_relaxation": {"source": "a calculated one from the Alexandria database", "space_group": "P-1", "cell": {"a": 4.415, "b": 7.019, "c": 9.036, "alpha": 100.57, "beta": 101.11, "gamma": 103.72}, "sites": [["Na", "2i", 0.1921, 0.3047, 0.0924], ["Cu", "2i", 0.0394, 0.8694, 0.3319], ["Cl", "2i", 0.1773, 0.4561, 0.8116], ["Cl", "2i", 0.2243, 0.1949, 0.4803], ["Cl", "2i", 0.3169, 0.9546, 0.1556]]}}, "values": {"formation_energy_eV_per_atom": -1.253, "energy_above_hull_meV_per_atom": 36, "band_gap_eV": 1.58, "gap_is_direct": true, "least_direct_gap_eV": 1.58, "density_g_per_cm3": 2.87, "volume_Å3_per_atom": 22.33, "magnetic_order": "antiferromagnetic", "kind_of_order_is_decided_in_this_method": true, "net_moment_μB_per_formula_unit": 0.0, "dimensions_of_bonding": 3, "is_polar": false, "nearest_neighbours_Å": {"Cu–Cl": 2.27, "Na–Cl": 2.68}, "neighbours": {"Na": "6 Cl at 2.68 to 2.93 Å [NaCl₆ octahedron, angles 71 to 118°]", "Cu": "6 Cl (4 at 2.27 to 2.30 and 2 at 2.90 to 3.05 Å) [CuCl₆ octahedron, uneven bonds, angles 84 to 96°]", "Cl1": "1 Cu at 2.27 Å and 3 Na (1 at 2.68, 1 at 2.69 and 1 at 2.85 Å)", "Cl2": "3 Cu (1 at 2.29, 1 at 2.30 and 1 at 2.90 Å, the nearest two 94° apart)", "Cl3": "2 Cu at 2.30 and 3.05 Å and 3 Na (1 at 2.74, 1 at 2.79 and 1 at 2.93 Å)"}, "shortest_distances_of_other_pairs_Å": {"Cu–Cu": 3.34, "Na–Cu": 3.39, "Na–Na": 3.73}, "lowest_mixture_of_other_formulas": [{"formula": "CuCl2", "space_group": "C2/m", "share_of_atoms": 0.6, "formation_energy_eV_per_atom": -0.754, "structure_is_from": "the Materials Project"}, {"formula": "NaCl", "space_group": "Fm-3m", "share_of_atoms": 0.4, "formation_energy_eV_per_atom": -2.091, "structure_is_from": "the Materials Project"}], "energy_above_that_mixture_meV_per_atom": 36}, "notes_on_the_results": {"notes": ["DFT reaches this structure both by itself and after a learned potential has taken the relaxation's first steps. No distortion of lower symmetry was looked for, except any that an order of spins or orbitals brings, so the crystal may be unstable against one.", "The crystal's relaxation moved far from the starting structure.", "Through its 6 Cl, Na shares a face with 1 Cu, edges with 6 Na, and corners with 6 Cu. Through its 6 Cl, Cu shares a face with 1 Na, edges with 4 Cu, and corners with 6 Na.", "Another structure of this formula, one built by analogy with a form of KCuCl₃, in space group P2_1/c, lies 8 meV per atom below the crystal. That structure has a formation energy of −1.260 eV per atom and 20.7 Å³ per atom, and is listed with 20 atoms in its primitive cell. On its own mesh of k-points, that structure's gap is 1.5 eV in r²SCAN+U+rVV10 (a full calculation may find another magnetic order, and a gap that differs by about 1 eV).", "Occupations of the d shells' natural orbitals, out of 1 for each spin, with U = 3 eV on Cu: Cu, majority 1.00 × 3, 0.99 × 2 and minority 1.00 × 3, 0.99, 0.46.", "The electrons with a U may settle in several states, and this is the lowest that a search found in this cell."]}, "run_times": {"relaxation_and_ground_state": ["The learned potential PET-MAD, first guess at the structure, which DFT may not use (10 atoms): 12 s on 4 vCPUs (Intel Xeon).", "r²SCAN+U+rVV10 single point, 38 runs: from 4 s (10 atoms, 30 k-points, light settings) to 61 s (20 atoms, 108 k-points, spin-polarised) on 4 vCPUs, summing to 13 min.", "r²SCAN+U+rVV10 single point (20 atoms, 15 k-points, spin-polarised, light settings): 10 s on 16 vCPUs (Intel Xeon Platinum 8488C).", "r²SCAN+U+rVV10 search for the lowest filling of the orbitals, 3 runs (spin-polarised, light settings): from 35 s (20 atoms, 8 k-points) to 73 s (10 atoms, 12 k-points) on 4 vCPUs, summing to 2.9 min.", "r²SCAN+U+rVV10 relaxation, 3 runs (10 atoms, spin-polarised): from 22 s (30 k-points, 2 steps) to 53 s (24 k-points, 8 steps) on 4 vCPUs (Intel Xeon), summing to 1.9 min.", "r²SCAN+U+rVV10 single point with band energies, 2 runs (20 atoms, 108 k-points, spin-polarised): 43 s (bands at 123 k-points) and 45 s (bands at 80 k-points) on 16 vCPUs (AMD EPYC).", "Together these used 99 vCPU-minutes."]}}